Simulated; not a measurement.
{"formula": "Cu2Ag7", "space_group": "I4/mmm", "property": "electric field gradients and quadrupole couplings", "method": {"name": "r²SCAN", "program": "dft", "known_error": "In our tests on 74 crystals, 83 quadrupole couplings of various elements lay typically 10% from the measured ones, and within 25% four times in five, though small ones can be far off."}, "notes": ["The gradients are for atoms at rest. Vzz is the tensor's principal value of largest size. A coupling is the size of eQVzz/h, for the isotope's tabulated quadrupole moment Q (Stone, IAEA, INDC(NDS)-0833, 2021). A site's number counts its element's sites in the structure's order.", "The remaining notes are on the crystal's structure and ground state.", "Another structure of this formula, one from OQMD in space group I4/mmm too but with its atoms arranged differently, lies 22 meV per atom below the crystal."], "caution": "Some of these results are doubtful; see the notes after them.", "structure": {"cell": {"a": 2.895, "c": 34.324}, "sites": [["Cu", "4e", 0, 0, 0.4497], ["Ag", "2a", 0, 0, 0], ["Ag", "4e", 0, 0, 0.1005], ["Ag", "4e", 0, 0, 0.2201], ["Ag", "4e", 0, 0, 0.3396]], "relaxed_in": "r²SCAN", "starting_structure": "a calculated one from the Open Quantum Materials Database"}, "values": {"sites": {"Cu": {"Vzz_1e21_V_per_m2": -0.16, "asymmetry": 0.0, "Vzz_axis": "along c", "isotope": "63Cu", "quadrupole_coupling_size_MHz": 0.875, "highest_NQR_line_MHz": 0.437}, "Ag1": {"Vzz_1e21_V_per_m2": 0.55, "asymmetry": 0.0}, "Ag2": {"Vzz_1e21_V_per_m2": 0.55, "asymmetry": 0.0}, "Ag3": {"Vzz_1e21_V_per_m2": null}, "Ag4": {"Vzz_1e21_V_per_m2": null}}}, "ground_state": {"method": "r²SCAN", "program": "dft", "energy_above_hull_meV_per_atom": 58, "magnetic_order": "none"}, "notes_on_the_results": {"notes": ["In 10²¹ V/m², Vzz comes out as −0.03 (asymmetry 0.00) at Ag3 and −0.21 (asymmetry 0.00) at Ag4. That isn't given as a value, since it changes much with the k-points.", "At Cu, a coarser mesh of k-points changes the gradient by 10%.", "By Löwdin's projections, Cu's d orbitals hold 9.84 electrons, and dxy + dx²−y² − (dxz + dyz)/2 − dz² is 0.00, with z along the axis of Vzz. These counts move charge from anions to cations, so they compare only between sites with like neighbours, and to about 0.03 electron. A positive imbalance makes Vzz more positive, but uneven p orbitals, which aren't counted, often outweigh it.", "At Ag1 and Ag2, a coarser mesh of k-points may change the gradient by up to a quarter, or by 0.04 × 10²¹ V/m² where it is small."]}, "run_times": {"this_property": ["r²SCAN single point with electric field gradients (9 atoms, 3,136 k-points): 29 s on 16 vCPUs (Intel Xeon).", "r²SCAN single point with electric field gradients (9 atoms, 1,296 k-points): 73 s on 4 vCPUs (Intel Xeon).", "r²SCAN single point (9 atoms, 576 k-points): 47 s on 4 vCPUs (Intel Xeon).", "Together these used 16 vCPU-minutes."]}}